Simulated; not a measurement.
{"formula": "Cs3Ga2F9", "space_group": "P6_3/mmc", "property": "shifts of the vibrations at Γ with pressure", "method": {"name": "harmonic modes at Γ, from force constants by perturbation theory in r²SCAN, in cells with 2% less and more volume, with the shape and atoms relaxed", "program": "The DFT code, with our own scripts for the modes and their slopes", "known_error": "In our tests on 14 insulators without moments, half of 62 measured slopes, all under 10 cm⁻¹ per GPa, were met within 0.4, and nine in ten within 1.1."}, "notes": ["A Grüneisen parameter is −d ln ν/d ln V, and a slope is that times the frequency over the bulk modulus, both at zero pressure and 0 K.", "Under 50 cm⁻¹ neither a Grüneisen parameter nor a slope counts as a value, since a small error in the forces can change them much.", "In our tests, two codes' Grüneisen parameters differed by up to 0.15 for lines above 170 cm⁻¹, and mostly by up to 0.4 for those from 90 to 150, and none under 90 was compared. For a line near 90 cm⁻¹ that pressure softens fast, they were −5.9 and −4.4.", "Polar modes are taken at their transverse frequencies.", "The remaining notes are on the crystal's structure and ground state.", "The gap of a halide in r²SCAN is typically 25 to 35% too narrow, by our tests."], "values": {"highest_mode_slope_cm-1_per_GPa": 6.9, "highest_mode_gruneisen_parameter": 0.29, "least_gruneisen_parameter_of_modes_from_50_cm-1": -0.19, "modes": [{"frequency_cm-1": 35, "symmetry": "E2g", "allowed_in": "Raman", "gruneisen_parameter": null, "slope_cm-1_per_GPa": null, "kinetic_energy_and_motion": "Cs 51%, F 27%, Ga 21%"}, {"frequency_cm-1": 39, "symmetry": "E2u", "allowed_in": "neither Raman nor infrared", "gruneisen_parameter": null, "slope_cm-1_per_GPa": null, "kinetic_energy_and_motion": "Cs 79%"}, {"frequency_cm-1": 46, "symmetry": "B1g", "allowed_in": "neither Raman nor infrared", "gruneisen_parameter": null, "slope_cm-1_per_GPa": null, "kinetic_energy_and_motion": "Cs 69%, Ga 17%"}, {"frequency_cm-1": 53, "symmetry": "A1g", "allowed_in": "Raman", "gruneisen_parameter": 3.1, "slope_cm-1_per_GPa": 6.8, "kinetic_energy_and_motion": "Cs 100%"}, {"frequency_cm-1": 56, "symmetry": "B1g", "allowed_in": "neither Raman nor infrared", "gruneisen_parameter": 3.7, "slope_cm-1_per_GPa": 8.5, "kinetic_energy_and_motion": "Cs 76%"}, {"frequency_cm-1": 61, "symmetry": "B2u", "allowed_in": "neither Raman nor infrared", "gruneisen_parameter": 1.9, "slope_cm-1_per_GPa": 4.8, "kinetic_energy_and_motion": "Cs 98%"}, {"frequency_cm-1": 62, "symmetry": "E1g", "allowed_in": "Raman", "gruneisen_parameter": 1.8, "slope_cm-1_per_GPa": 4.5, "kinetic_energy_and_motion": "Cs 85%"}, {"frequency_cm-1": 62, "symmetry": "A2u", "allowed_in": "infrared", "gruneisen_parameter": 3.5, "slope_cm-1_per_GPa": 8.9, "kinetic_energy_and_motion": "Cs 68%, F 19%"}, {"frequency_cm-1": 65, "symmetry": "E1u", "allowed_in": "infrared", "gruneisen_parameter": 2.9, "slope_cm-1_per_GPa": 7.8, "kinetic_energy_and_motion": "Cs 91%"}, {"frequency_cm-1": 71, "symmetry": "E2g", "allowed_in": "Raman", "gruneisen_parameter": 2.4, "slope_cm-1_per_GPa": 7.0, "kinetic_energy_and_motion": "Cs 96%"}, {"frequency_cm-1": 82, "symmetry": "A2u", "allowed_in": "infrared", "gruneisen_parameter": 1.5, "slope_cm-1_per_GPa": 5.1, "kinetic_energy_and_motion": "Cs 74%, Ga 18%"}, {"frequency_cm-1": 86, "symmetry": "A2g", "allowed_in": "neither Raman nor infrared", "gruneisen_parameter": 3.5, "slope_cm-1_per_GPa": 12.1, "kinetic_energy_and_motion": "F 100%; turns Ga₂F₉ groups"}, {"frequency_cm-1": 89, "symmetry": "B1g", "allowed_in": "neither Raman nor infrared", "gruneisen_parameter": 1.6, "slope_cm-1_per_GPa": 5.6, "kinetic_energy_and_motion": "Cs 53%, Ga 32%"}, {"frequency_cm-1": 93, "symmetry": "E2u", "allowed_in": "neither Raman nor infrared", "gruneisen_parameter": 2.7, "slope_cm-1_per_GPa": 10.3, "kinetic_energy_and_motion": "F 58%, Cs 21%, Ga 21%; turns Ga₂F₉ groups"}, {"frequency_cm-1": 93, "symmetry": "E1g", "allowed_in": "Raman", "gruneisen_parameter": 2.6, "slope_cm-1_per_GPa": 10.0, "kinetic_energy_and_motion": "F 56%, Ga 29%; turns Ga₂F₉ groups"}, {"frequency_cm-1": 93, "symmetry": "B1u", "allowed_in": "neither Raman nor infrared", "gruneisen_parameter": 3.6, "slope_cm-1_per_GPa": 13.7, "kinetic_energy_and_motion": "F 100%; turns Ga₂F₉ groups"}, {"frequency_cm-1": 94, "symmetry": "E2g", "allowed_in": "Raman", "gruneisen_parameter": 2.1, "slope_cm-1_per_GPa": 8.0, "kinetic_energy_and_motion": "Cs 52%, F 29%, Ga 20%"}, {"frequency_cm-1": 96, "symmetry": "E1u", "allowed_in": "infrared", "gruneisen_parameter": 2.3, "slope_cm-1_per_GPa": 8.9, "kinetic_energy_and_motion": "Cs 52%, F 29%, Ga 20%"}, {"frequency_cm-1": 119, "symmetry": "B2g", "allowed_in": "neither Raman nor infrared", "gruneisen_parameter": 1.9, "slope_cm-1_per_GPa": 9.4, "kinetic_energy_and_motion": "F 100%; bends Ga₂F₉ groups"}, {"frequency_cm-1": 125, "symmetry": "A1u", "allowed_in": "neither Raman nor infrared", "gruneisen_parameter": 2.2, "slope_cm-1_per_GPa": 11.2, "kinetic_energy_and_motion": "F 100%; bends Ga₂F₉ groups"}, {"frequency_cm-1": 146, "symmetry": "E2u", "allowed_in": "neither Raman nor infrared", "gruneisen_parameter": 0.7, "slope_cm-1_per_GPa": 3.9, "kinetic_energy_and_motion": "F 57%, Ga 43%"}, {"frequency_cm-1": 149, "symmetry": "E1g", "allowed_in": "Raman", "gruneisen_parameter": 0.8, "slope_cm-1_per_GPa": 5.2, "kinetic_energy_and_motion": "F 63%, Ga 37%"}, {"frequency_cm-1": 152, "symmetry": "E2g", "allowed_in": "Raman", "gruneisen_parameter": 0.9, "slope_cm-1_per_GPa": 5.8, "kinetic_energy_and_motion": "F 99%; bends Ga₂F₉ groups"}, {"frequency_cm-1": 158, "symmetry": "E1u", "allowed_in": "infrared", "gruneisen_parameter": 1.1, "slope_cm-1_per_GPa": 6.8, "kinetic_energy_and_motion": "F 99%; bends Ga₂F₉ groups"}, {"frequency_cm-1": 189, "symmetry": "A2g", "allowed_in": "neither Raman nor infrared", "gruneisen_parameter": 0.96, "slope_cm-1_per_GPa": 7.3, "kinetic_energy_and_motion": "F 100%; bends Ga₂F₉ groups"}, {"frequency_cm-1": 189, "symmetry": "B1u", "allowed_in": "neither Raman nor infrared", "gruneisen_parameter": 0.99, "slope_cm-1_per_GPa": 7.7, "kinetic_energy_and_motion": "F 100%; bends Ga₂F₉ groups"}, {"frequency_cm-1": 197, "symmetry": "E1g", "allowed_in": "Raman", "gruneisen_parameter": 0.38, "slope_cm-1_per_GPa": 3.0, "kinetic_energy_and_motion": "F 100%; bends Ga₂F₉ groups"}, {"frequency_cm-1": 209, "symmetry": "B2u", "allowed_in": "neither Raman nor infrared", "gruneisen_parameter": 0.43, "slope_cm-1_per_GPa": 3.6, "kinetic_energy_and_motion": "F 60%, Ga 39%; bends Ga₂F₉ groups"}, {"frequency_cm-1": 211, "symmetry": "A1g", "allowed_in": "Raman", "gruneisen_parameter": 0.6, "slope_cm-1_per_GPa": 5.2, "kinetic_energy_and_motion": "F 58%, Ga 42%; bends Ga₂F₉ groups"}, {"frequency_cm-1": 212, "symmetry": "E2g", "allowed_in": "Raman", "gruneisen_parameter": 0.39, "slope_cm-1_per_GPa": 3.4, "kinetic_energy_and_motion": "F 95%; bends Ga₂F₉ groups"}, {"frequency_cm-1": 213, "symmetry": "E2u", "allowed_in": "neither Raman nor infrared", "gruneisen_parameter": 0.78, "slope_cm-1_per_GPa": 6.8, "kinetic_energy_and_motion": "F 100%; bends Ga₂F₉ groups"}, {"frequency_cm-1": 222, "symmetry": "E1u", "allowed_in": "infrared", "gruneisen_parameter": 0.54, "slope_cm-1_per_GPa": 4.9, "kinetic_energy_and_motion": "F 95%; bends Ga₂F₉ groups"}, {"frequency_cm-1": 226, "symmetry": "A2u", "allowed_in": "infrared", "gruneisen_parameter": -0.19, "slope_cm-1_per_GPa": -1.8, "kinetic_energy_and_motion": "F 72%, Ga 26%; bends Ga₂F₉ groups"}, {"frequency_cm-1": 287, "symmetry": "B1g", "allowed_in": "neither Raman nor infrared", "gruneisen_parameter": 0.4, "slope_cm-1_per_GPa": 4.7, "kinetic_energy_and_motion": "F 91%; bends Ga₂F₉ groups"}, {"frequency_cm-1": 295, "symmetry": "B2u", "allowed_in": "neither Raman nor infrared", "gruneisen_parameter": -0.05, "slope_cm-1_per_GPa": -0.6, "kinetic_energy_and_motion": "F 58%, Ga 42%; bends Ga₂F₉ groups"}, {"frequency_cm-1": 302, "symmetry": "E1u", "allowed_in": "infrared", "gruneisen_parameter": 0.1, "slope_cm-1_per_GPa": 1.2, "kinetic_energy_and_motion": "F 75%, Ga 25%; bends Ga₂F₉ groups"}, {"frequency_cm-1": 302, "symmetry": "E2g", "allowed_in": "Raman", "gruneisen_parameter": 0.09, "slope_cm-1_per_GPa": 1.1, "kinetic_energy_and_motion": "F 75%, Ga 25%; bends Ga₂F₉ groups"}, {"frequency_cm-1": 305, "symmetry": "E1g", "allowed_in": "Raman", "gruneisen_parameter": 0.31, "slope_cm-1_per_GPa": 3.9, "kinetic_energy_and_motion": "F 94%"}, {"frequency_cm-1": 306, "symmetry": "E2u", "allowed_in": "neither Raman nor infrared", "gruneisen_parameter": 0.3, "slope_cm-1_per_GPa": 3.8, "kinetic_energy_and_motion": "F 94%"}, {"frequency_cm-1": 310, "symmetry": "A1g", "allowed_in": "Raman", "gruneisen_parameter": 0.17, "slope_cm-1_per_GPa": 2.2, "kinetic_energy_and_motion": "F 61%, Ga 39%; bends Ga₂F₉ groups"}, {"frequency_cm-1": 348, "symmetry": "E2g", "allowed_in": "Raman", "gruneisen_parameter": 0.03, "slope_cm-1_per_GPa": 0.5, "kinetic_energy_and_motion": "F 100%; stretches Ga–F"}, {"frequency_cm-1": 348, "symmetry": "E1u", "allowed_in": "infrared", "gruneisen_parameter": 0.04, "slope_cm-1_per_GPa": 0.6, "kinetic_energy_and_motion": "F 100%; stretches Ga–F"}, {"frequency_cm-1": 382, "symmetry": "A2u", "allowed_in": "infrared", "gruneisen_parameter": 0.12, "slope_cm-1_per_GPa": 1.9, "kinetic_energy_and_motion": "F 81%, Ga 19%; stretches Ga–F"}, {"frequency_cm-1": 430, "symmetry": "B1g", "allowed_in": "neither Raman nor infrared", "gruneisen_parameter": 0.16, "slope_cm-1_per_GPa": 2.7, "kinetic_energy_and_motion": "F 76%, Ga 23%; stretches Ga–F"}, {"frequency_cm-1": 470, "symmetry": "A1g", "allowed_in": "Raman", "gruneisen_parameter": -0.02, "slope_cm-1_per_GPa": -0.3, "kinetic_energy_and_motion": "F 94%; stretches Ga–F symmetrically"}, {"frequency_cm-1": 470, "symmetry": "B2u", "allowed_in": "neither Raman nor infrared", "gruneisen_parameter": -0.02, "slope_cm-1_per_GPa": -0.3, "kinetic_energy_and_motion": "F 95%; stretches Ga–F symmetrically"}, {"frequency_cm-1": 525, "symmetry": "E1g", "allowed_in": "Raman", "gruneisen_parameter": 0.4, "slope_cm-1_per_GPa": 8.5, "kinetic_energy_and_motion": "F 77%, Ga 23%; stretches Ga–F antisymmetrically"}, {"frequency_cm-1": 528, "symmetry": "E2g", "allowed_in": "Raman", "gruneisen_parameter": 0.38, "slope_cm-1_per_GPa": 8.2, "kinetic_energy_and_motion": "F 74%, Ga 26%; stretches Ga–F antisymmetrically"}, {"frequency_cm-1": 528, "symmetry": "E2u", "allowed_in": "neither Raman nor infrared", "gruneisen_parameter": 0.4, "slope_cm-1_per_GPa": 8.7, "kinetic_energy_and_motion": "F 77%, Ga 23%; stretches Ga–F antisymmetrically"}, {"frequency_cm-1": 532, "symmetry": "E1u", "allowed_in": "infrared", "gruneisen_parameter": 0.39, "slope_cm-1_per_GPa": 8.3, "kinetic_energy_and_motion": "F 73%, Ga 27%; stretches Ga–F antisymmetrically"}, {"frequency_cm-1": 550, "symmetry": "A2u", "allowed_in": "infrared", "gruneisen_parameter": 0.32, "slope_cm-1_per_GPa": 7.1, "kinetic_energy_and_motion": "F 95%; stretches Ga–F symmetrically"}, {"frequency_cm-1": 560, "symmetry": "B1g", "allowed_in": "neither Raman nor infrared", "gruneisen_parameter": 0.29, "slope_cm-1_per_GPa": 6.6, "kinetic_energy_and_motion": "F 91%; stretches Ga–F symmetrically"}, {"frequency_cm-1": 573, "symmetry": "A1g", "allowed_in": "Raman", "gruneisen_parameter": 0.27, "slope_cm-1_per_GPa": 6.3, "kinetic_energy_and_motion": "F 86%; stretches Ga–F symmetrically"}, {"frequency_cm-1": 577, "symmetry": "B2u", "allowed_in": "neither Raman nor infrared", "gruneisen_parameter": 0.29, "slope_cm-1_per_GPa": 6.9, "kinetic_energy_and_motion": "F 86%; stretches Ga–F symmetrically"}], "bulk_modulus_GPa": 25, "percent_change_of_axes_for_1_percent_of_volume": {"a": 0.25, "c": 0.5}}, "structure": {"cell": {"a": 6.309, "c": 14.702}, "sites": [["Cs", "2c", "1/3", "2/3", 0.25], ["Cs", "4f", "1/3", "2/3", 0.5665], ["Ga", "4e", 0, 0, 0.1533], ["F", "6h", 0.8695, 0.739, 0.25], ["F", "12k", 0.1481, 0.2962, 0.0955]], "relaxed_in": "r²SCAN", "starting_structure": "a calculated one from the Materials Cloud three-dimensional crystals database, as copied in the data set Massive Atomic Diversity"}, "ground_state": {"method": "r²SCAN", "program": "dft", "energy_above_hull_meV_per_atom": 0, "magnetic_order": "none"}, "notes_on_the_results": {"notes": ["A separate calculation of its harmonic spectrum, by frozen waves, found no imaginary mode at its own wavevectors."]}, "run_times": {"this_property": ["r²SCAN relaxation in a fixed cell, 7 runs (28 atoms, 108 k-points): from 12 s (1 step) to 19 s (5 steps) on 16 vCPUs (AMD EPYC), summing to 1.7 min.", "r²SCAN DFPT Γ-point phonons with their ground state, 3 runs (28 atoms, 32 k-points): 82 s to 1.7 min each on 16 vCPUs (Intel Xeon), summing to 4.6 min.", "Together these used 1.7 vCPU-hours."]}}